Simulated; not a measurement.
{"formula": "CaNi4Zn8", "space_group": "I4/mmm", "property": "optical response and colour of a metal", "method": {"name": "r²SCAN", "program": "dft", "known_error": "In our tests on 21 metals, its reflectance near 633 nm missed the measured one by 4 percentage points in the median, but by 19 to 28 in copper, TiN and AuAl₂, and in an earlier test by 38 in VN."}, "notes": ["The spectrum is that of independent particles, without local fields or spin–orbit coupling. The free electrons' damping isn't calculated, but taken as 0.1 eV. The transitions between bands are smeared by 0.1 eV, and their lifetimes, which would smooth peaks and dips, are left out.", "A reflectance is a flat surface's at normal incidence, and the colour is that of its mirror reflection in daylight. They and ε are means over polarisations. The film is free-standing and has that mean ε, and the sunlight is AM1.5G. The sphere is far smaller than the wavelength, and a value for a range is a mean over photon energy. The dip is the lowest clear local minimum from 390 to 750 nm, and its place is only rough.", "The lowest plasmon is taken as the first energy at which ε₁ rises through zero with an ε₂ under 2, or under 5 if that zero is sharp. The strongest peak of energy loss can lie far higher. Over 8 eV ε₁ often grazes zero, so the plasmon can be many eV wide, and another zero could have counted. Its energy hasn't been tested against measurement."], "structure": {"cell": {"a": 8.47, "c": 5.009}, "sites": [["Ca", "2a", 0, 0, 0], ["Ni", "8f", 0.25, 0.25, 0.25], ["Zn", "8i", 0.3398, 0, 0], ["Zn", "8j", 0.2729, 0.5, 0]], "relaxed_in": "r²SCAN", "starting_structure": "a calculated one from the Open Quantum Materials Database"}, "values": {"unscreened_plasma_energy_of_free_electrons_eV": 5.7, "least_unscreened_plasma_energy_over_polarisations_eV": 4.32, "polarisation_of_plasmon_and_onset": "across c", "lowest_plasmon_eV": 13.02, "interband_onset_eV": null, "reflectance_percent": {"450 nm": 55, "550 nm": 54, "633 nm": 56, "650 nm": 56}, "permittivity_at_633_nm": {"ε1": -2.7, "ε2": 16}, "dip_in_reflectance": {"wavelength_nm": 560, "reflectance_percent": 53}, "interband_ε2": {"0.5 eV": 58, "0.75 eV": 29, "1 eV": 21, "1.25 eV": 17, "1.5 eV": 15, "2 eV": 16, "3 eV": 16, "5 eV": 4.9}, "plasmonic_quality_−ε1/ε2_at_633_nm": 0.17, "colour_CIELAB": {"L*": 79, "a*": 1, "b*": -1, "C*": 2}, "sunlight_absorbed_by_an_opaque_piece_percent": 34, "daylight_through_a_10_nm_film_percent": 26, "width_of_hyperbolic_range_eV": 0.0, "absorption_of_a_small_sphere_in_water_um2_per_um3": {"400 to 700 nm": 16, "700 to 1350 nm": 5.3}, "mean_interband_ε2_from_800_to_2500_nm": 24}, "ground_state": {"method": "r²SCAN", "program": "dft", "energy_above_hull_meV_per_atom": 9, "magnetic_order": "none"}, "notes_on_the_results": {"notes": ["The free electrons' plasma energy is 5.70 eV (6.3 across c and 4.3 along c). The plasmon is given for light polarised across c, where the crystal conducts best. With the transitions between bands, the lowest plasmon lies at 13.02 eV, where that polarisation's ε₁ rises through zero and ε₂, with the free electrons' part, is 1.0.", "Up to 8 eV, the mean ε₂ of the transitions between bands has a local peak of 18 at 2.8 eV. For light polarised across c, the ε₂ of the transitions between bands is already over 1 at 0.3 eV, the lowest energy that is looked at, so no onset is given. A clear window, in which it stays under 1 just above the plasmon, is looked for only where the plasmon lies under 5 eV.", "At 633 nm, by axis, ε is −6.2 + 15i across c and 4.1 + 19i along c. Depending on the polarisation, it reflects 59% across c and 50% along c, a contrast of 9 points.", "The absorption of a small sphere of it in water has no strong, clear peak between 0.5 and 5 eV, but rises to 94 μm² per μm³ by 5 eV. The sphere's plasmon needs ε₁ near −3.5 and a small ε₂.", "From 1.65 eV to 2.80 eV, ε₁ is negative for one polarisation and positive for another. But to count as hyperbolic it has to be larger in size than ε₂ in both, and no such range is 0.05 eV wide. Within that stretch it comes nearest at 2.32 eV, where ε is −4.8 + 16i across c and 4.6 + 20i along c."]}, "run_times": {"this_property": ["r²SCAN single point with independent-particle optics (13 atoms, 320 k-points, 80-point k-mesh for the optics, 172 bands, k·p interpolation between the k-points): 88 s on 4 vCPUs (AMD EPYC)."]}}